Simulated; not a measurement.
{"property": "adsorption energy", "adsorbate": "Hf(NEtMe)4", "adsorbate_name": "tetrakis(ethylmethylamido)hafnium", "adsorbate_formula": "C12H32HfN4", "surface": "α-cristobalite SiO₂(101) with 4.9 single silanols per nm²", "series": ["Adsorption of compounds of Hf on α-cristobalite SiO₂(101) with 4.9 single silanols per nm², changing the ligands", "Adsorption of the compounds M(NEtMe)4 on α-cristobalite SiO₂(101) with 4.9 single silanols per nm², changing the central atom M", "Adsorption of Hf(NEtMe)4 on hydroxylated crystalline oxides, changing the oxide", "Adsorption of Hf(NEtMe)4 on hydroxylated SiO₂, changing its form and face", "Adsorption of Hf(NEtMe)4 on the metals, nitrides and oxides that meet in selective deposition, changing the surface", "Adsorption of Hf(NEtMe)4 on α-cristobalite SiO₂(101), changing how the surface is ended"], "definition": "The energy of the slab with one adsorbate, less those of the relaxed clean slab and the free adsorbate, so that a negative one means binding. It has no zero-point, thermal or spin–orbit term.", "method": "Plane-wave PAW DFT, with a dipole correction and Gaussian smearing of 0.01 eV, extrapolated to none. r²SCAN+rVV10 relaxed the slabs at a cutoff of 570 eV with the Γ point. rev-vdW-DF2, RPBE-D3, HSE06-D3 and ωB97M-V are self-consistent single points on those structures, at 510 eV (570 for ωB97M-V). D3 is the dftd3 library's, with zero damping for RPBE and Becke–Johnson damping for HSE06. The free adsorbate is in a box, at Γ, relaxed from a conformer that the learned potential OrbMol chose. The DFT code's cutoffs are the middle of a smooth edge, and its single points have its search for lower electronic states. The slab's runs have no spin, and that with the adsorbate was tested for a magnetic state.", "slab": "The slab was cut from the bulk crystal, with two sheets of tetrahedra. Its lowest layers are held at the bulk's places, and their cut bonds are capped with H. Its top was annealed with the learned potential PET-MAD-S 1.6, and r²SCAN+rVV10 then chose among several forms. Its cell has 64 O, 32 Si and 16 H, and one adsorbate on one side, which is 0.61 per nm².", "search": "The learned potential PET-MAD with D3 and another learned potential proposed poses from 240 starts and 72 further moves. DFT took a few steps in 11 trials, and went on to relax 9. The search was for the whole molecule, and didn't look for its reactions, whose products may lie much lower. Whichever whole structure was lowest was relaxed further, with a tolerance of 0.005 eV/Å. DFT also started from the structure that was found for Ti(NEtMe)4 on the same slab, with its metal replaced. Starts were put in contact, so a barrier may lie between the gas and a structure here.", "known_errors": "Against 14 measured energies of small molecules on hydroxylated silica, r²SCAN+rVV10 failed our check. It missed them by 0.51 eV on average (95% of their mean), mostly binding too strongly, and changes between like cases by 0.30 eV (326%). The other methods' errors in the energies were 83% in rev-vdW-DF2, 78% in RPBE-D3, 101% in HSE06-D3 and 93% in ωB97M-V. All but one of those cases set a powder against the best site of a small patch of glass, which has deep hollows and strained Si. They leave out additions across a Si–O bond, by a rule made after the first results. On quartz, the one crystal, r²SCAN+rVV10's error was 5%. None of those adsorbates had Hf. In 76 adsorptions of molecules on silicon and, less often, its oxide and nitride, mostly weak ones, the mean differences from our values corrected to CCSD(T) were 8% (0.05 eV) for r²SCAN+rVV10, 10% for rev-vdW-DF2, 12% for ωB97M-V, 15% for RPBE-D3 and 17% for HSE06-D3. In 70 random cases, two searches that were at least as thorough as this one differed by over 0.05 eV in five (by up to 1.2 eV, or about 50%), and in a sixth only one of them found a minimum with the molecule whole. So a lower structure is missed in a few per cent or more. In 25 cases, 1.3 to 2 times the area moved the energy by 0.02 eV on average (1%), and 0.19 at most. In 27 cases on nine crystalline faces, a slab half as thick again moved it by 0.01 eV on average (1%) and 0.08 at most, but on rutile TiO₂(110) the thickness moved it by up to 0.3 eV (12%).", "adsorption_energy_eV": {"r²SCAN+rVV10": -1.3, "rev-vdW-DF2": -1.17, "RPBE-D3": -1.24, "HSE06-D3": -1.32, "ωB97M-V": -1.22}, "agreement": "The 5 functionals agree on the sign. They span 0.15 eV, or 12% of r²SCAN+rVV10's value.", "lower_product_from_another_start": {"about": "So in r²SCAN+rVV10 the whole adsorbate is at best metastable. The barrier to this wasn't calculated and may be high, and other products may lie lower.", "binding": "It has become C12H34HfN4 (with H2 from the slab, bonded to the surface's O). Within the slab 2 O–H bonds opened.", "energy_from_the_same_zero_eV": {"r²SCAN+rVV10": -2.95, "rev-vdW-DF2": -2.72, "RPBE-D3": -2.76, "HSE06-D3": -2.96, "ωB97M-V": -3.02}}, "log10_of_the_desorption_rate_per_s": {"about": "Only an estimate, which takes the binding energy for the barrier. Its prefactor of 1e16 per second is assumed, and could be off by two or three powers of ten. Each 0.1 eV of error in the energy is about another, and r²SCAN+rVV10 mostly binds too strongly, so the true rate is probably higher, and may lie outside the range. A reaction may come first.", "150 °C": {"r²SCAN+rVV10": 1, "range_over_the_functionals": [0, 2]}, "300 °C": {"r²SCAN+rVV10": 5, "range_over_the_functionals": [4, 6]}}, "in_r²SCAN+rVV10": {"geometry": {"about": "A bond here is a distance within 0.4 Å of the sum of two covalent radii, or 0.3 Å with H.", "binding": "No atom of it is within bonding distance of the surface. It accepts 2 hydrogen bonds.", "hydrogen_bonds_ang": [{"surface O–H···N": 1.71}, {"surface O–H···N": 1.75}], "height_of_its_lowest_C_over_the_outermost_O_ang": 1.33, "its_most_changed_bonds_free_and_adsorbed_ang": {"Hf–N": [[2.05, 2.01], [2.047, 2.087], [2.032, 2.069], [2.038, 2.02]], "C–N": [[1.448, 1.472], [1.45, 1.471], [1.451, 1.468], [1.452, 1.461]], "C–H": [[1.101, 1.091], [1.104, 1.095], [1.095, 1.103], [1.098, 1.09]]}, "largest_move_in_the_slab_but_for_H_ang": {"O": 0.34}, "shortest_distance_to_its_periodic_images_ang": 4.46}, "parts_of_the_energy_eV": {"straining_the_slab": 0.31, "straining_the_adsorbate": 0.26, "between_its_periodic_images_without_the_slab": -0.02, "joining_the_two_in_those_shapes": -1.85}, "rVV10's_term_within_the_whole_eV": -0.61, "bader_charges_e": {"net_on_the_adsorbate's_atoms": 0.18, "at_its_closest_bonds_before_and_after": {"surface H (which had bonds to 1 O)": [0.62, 0.62], "adsorbate N (which had bonds to 2 C and 1 Hf)": [-1.27, -1.27]}}, "dipole_of_the_free_adsorbate_debye": 0.35, "shift_of_the_vacuum_level_on_adsorption_eV": -1.01, "other_relaxed_structures": [{"binding": "No atom of it is within bonding distance of the surface. It accepts 1 hydrogen bond.", "energy_from_the_same_zero_eV": -1.13}], "structure": {"about": "In Å, from the slab's nearest atom, with z along the outward normal.", "cell_ang": [[12.857, 0.0, 0.0], [-2.052, 12.692, 0.0], [0.0, 0.0, 32.0]], "adsorbate": ["Hf 0.86 0.89 2.55", "C 1.40 -2.14 5.12", "C 2.08 -0.92 4.50", "N 1.24 0.27 4.43", "C 0.88 0.80 5.73", "H 1.15 -1.98 6.17", "H 0.48 -2.38 4.58", "H 2.06 -3.01 5.07", "H 2.40 -1.19 3.49", "H 3.00 -0.69 5.06", "H 0.34 1.75 5.61", "H 0.22 0.13 6.29", "H 1.77 0.99 6.35", "C -2.04 -1.56 0.87", "C -1.04 -1.26 1.98", "N 0.27 -0.79 1.49", "C 1.13 -1.88 1.06", "H -2.96 -1.98 1.28", "H -1.63 -2.29 0.16", "H -2.30 -0.66 0.31", "H -1.46 -0.49 2.64", "H -0.89 -2.15 2.61", "H 2.09 -1.48 0.72", "H 0.70 -2.44 0.22", "H 1.31 -2.60 1.87", "C -0.17 4.81 2.69", "C -0.11 3.46 3.40", "N -0.55 2.32 2.60", "C -1.93 2.39 2.17", "H 0.38 4.78 1.75", "H -1.19 5.11 2.48", "H 0.27 5.58 3.33", "H -0.71 3.51 4.33", "H 0.93 3.27 3.72", "H -2.19 1.51 1.57", "H -2.13 3.27 1.56", "H -2.62 2.42 3.03", "C 4.27 2.09 3.70", "C 3.94 1.30 2.43", "N 2.66 1.65 1.80", "C 2.70 3.00 1.22", "H 5.21 1.75 4.12", "H 4.36 3.15 3.50", "H 3.48 1.94 4.45", "H 3.94 0.23 2.66", "H 4.75 1.44 1.70", "H 1.79 3.19 0.65", "H 2.80 3.79 1.97", "H 3.55 3.10 0.53"], "nearest_atoms_of_the_slab": ["H 0.00 0.00 0.00", "H 3.04 0.82 0.31", "H 3.68 -1.87 -0.69", "H -2.76 3.55 -0.53", "H -0.28 2.69 -0.52", "O -0.46 3.64 -0.52", "O 0.60 -1.68 -2.29", "O 3.78 -2.82 -0.79", "O 3.44 0.41 -0.51", "O -0.10 0.51 -0.87", "O 4.88 2.29 -1.80", "O -0.52 -4.04 -1.79", "O -3.68 3.56 -0.83", "O -4.23 -0.83 -1.80", "O -1.74 -0.72 -2.64", "Si 3.62 1.26 -1.87", "Si 0.50 -3.23 -2.74", "O 2.30 2.13 -2.22", "O -5.62 -2.46 -0.35", "Si -3.21 -0.07 -2.79", "Si -0.23 -0.29 -2.27", "O 1.98 -3.85 -2.56", "O 1.13 5.45 -1.79", "O -3.10 -4.18 -2.24", "Si -0.13 4.43 -1.91", "Si -1.79 -5.05 -1.88", "O -3.07 1.49 -2.39", "O -2.09 -5.77 -0.45"]}}, "orbital_levels_from_the_vacuum_eV": {"about": "A thin slab's edges differ from a thick crystal's, and may be those of either face. An empty level within 1.2 eV of the vacuum is left out.", "r²SCAN+rVV10": {"clean_slab_over_the_whole_zone": {"highest_filled": -8.31, "lowest_empty": -1.59}, "free_adsorbate": {"highest_filled": -4.68}, "with_the_adsorbate_on_the_mesh": {"highest_filled": -5.05, "shares_of_those_on_the_adsorbate": [0.93]}}, "HSE06": {"clean_slab_over_the_whole_zone": {"highest_filled": -9.17, "lowest_empty": -1.4}, "free_adsorbate": {"highest_filled": -5.32}, "with_the_adsorbate_on_the_mesh": {"highest_filled": -5.67, "shares_of_those_on_the_adsorbate": [0.93]}}}, "runs_below": "They are those on the slab with its adsorbate, and any that ran out of memory. The references' had like inputs, and are left out with their warnings. The first steps were stopped after six on purpose, which the DFT code can call a failure.", "run_times": ["relaxations with a learned potential, and not DFT, 2 runs (161 atoms): 2 to 59 s each on one shared H100.", "anneals by molecular dynamics, and relaxations with a learned potential, and not DFT (161 atoms): 46 s on one shared H100.", "search for poses with the learned potential PET-MAD-S 1.6.0 and D3 (161 atoms): 3,259 s on 16 vCPUs (AMD EPYC).", "r²SCAN+rVV10 first steps from several poses in the DFT code, 3 runs (161 atoms): 179 to 366 s each on 8 vCPUs (AMD EPYC).", "r²SCAN+rVV10 relaxation, 10 runs (161 atoms): 184 to 604 s each on 8 vCPUs (AMD EPYC, AMD EPYC 9755, Intel Xeon).", "run in the DFT code that needed more memory, 4 runs: 137 to 1,216 s each on 8 vCPUs (AMD EPYC, AMD EPYC 9755).", "r²SCAN+rVV10 single point, 3 runs (161 atoms): 120 to 672 s each on 16 vCPUs (AMD EPYC, AMD EPYC 9755).", "rev-vdW-DF2 and RPBE single points, 2 runs (161 atoms): 52 to 68 s each on 8 vCPUs (AMD EPYC, AMD EPYC 9755).", "HSE06 single point (161 atoms): 684 s on 8 vCPUs (AMD EPYC 9755).", "ωB97M-V single point (161 atoms): 1,233 s on 16 vCPUs (AMD EPYC 9755).", "HSE06 single point (161 atoms): 22 s on one H200.", "ωB97M-V single point (161 atoms): 29 s on one H200."]}